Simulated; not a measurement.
{"formula": "BaCaTe2", "space_group": "Pmmn", "property": "electric field gradients and quadrupole couplings", "method": {"name": "r²SCAN+rVV10", "program": "dft", "known_error": "In our tests on 74 crystals, 83 quadrupole couplings of various elements lay typically 10% from the measured ones, and within 25% four times in five, though small ones can be far off."}, "notes": ["The gradients are for atoms at rest. Vzz is the tensor's principal value of largest size. A coupling is the size of eQVzz/h, for the isotope's tabulated quadrupole moment Q (Stone, IAEA, INDC(NDS)-0833, 2021). A site's number counts its element's sites in the structure's order.", "Spin–orbit coupling is left out, which can move the gradients at and beside Te. In our tests it moved some heavy elements' by next to nothing, and Bi's in Bi₂Se₃ by over half.", "The remaining notes are on the crystal's structure and ground state.", "The gap in r²SCAN+rVV10 is typically 20 to 30% too narrow, by our tests.", "With spin–orbit coupling a gap in r²SCAN+rVV10 is usually too narrow, so it needn't be nearer the real one than the gap without."], "caution": "The crystal's structure or ground state is in some doubt; see the notes after the results.", "structure": {"origin_choice": 2, "cell": {"a": 4.689, "b": 6.768, "c": 9.477}, "sites": [["Ba", "2a", 0.25, 0.25, 0.1304], ["Ca", "2a", 0.25, 0.25, 0.6202], ["Te", "2b", 0.25, 0.75, 0.1448], ["Te", "2b", 0.25, 0.75, 0.6054]], "relaxed_in": "r²SCAN+rVV10", "starting_structure": "a calculated one from the Alexandria database"}, "values": {"sites": {"Ba": {"Vzz_1e21_V_per_m2": -3.22, "asymmetry": 0.77, "Vzz_axis": "along b (towards a neighbouring Te)", "isotope": "137Ba", "quadrupole_coupling_size_MHz": 18.4, "highest_NQR_line_MHz": 10.0}, "Ca": {"Vzz_1e21_V_per_m2": 1.49, "asymmetry": 0.28, "isotope": "43Ca", "quadrupole_coupling_size_MHz": 1.47, "highest_NQR_line_MHz": 0.313}, "Te1": {"Vzz_1e21_V_per_m2": -5.44, "asymmetry": 0.32}, "Te2": {"Vzz_1e21_V_per_m2": 6.4, "asymmetry": 0.04}}}, "ground_state": {"method": "r²SCAN+rVV10", "program": "dft", "energy_above_hull_meV_per_atom": 39, "magnetic_order": "none"}, "notes_on_the_results": {"notes": ["The remaining notes are on the crystal's structure and ground state.", "Another structure of this formula, one from Alexandria in space group R-3m, lies 13 meV per atom below the crystal."]}, "run_times": {"this_property": ["r²SCAN+rVV10 single point with electric field gradients (8 atoms, 120 k-points): 17 s on 4 vCPUs (AMD EPYC)."]}}